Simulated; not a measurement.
{"formula": "RbFeAs2O7", "space_group": "P-1", "property": "band gap", "method": {"name": "HSE06, without phonons or spin–orbit coupling", "program": "dft", "known_error": "In our tests on 44 magnetic insulators of 3d metals, HSE06 missed the measured gap, mostly an edge of absorption, by 0.7 eV on average, and was usually too wide."}, "notes": ["Whether the gap is direct is judged in the zone of the magnetic cell, which is twice as large as the crystal's primitive cell and folds its bands.", "Excitations within a partly filled d shell can absorb light far below this gap.", "The remaining notes are on the crystal's structure and ground state.", "r²SCAN+U can choose the wrong magnetic order, or give one to a crystal that really has none."], "structure": {"cell": {"a": 6.437, "b": 6.524, "c": 8.366, "alpha": 96.18, "beta": 103.36, "gamma": 103.98}, "sites": [["Rb", "1a", 0, 0, 0], ["Rb", "1b", 0, 0, 0.5], ["Fe", "2i", 0.3766, 0.6894, 0.2259], ["As", "2i", 0.1763, 0.4697, 0.8111], ["As", "2i", 0.4876, 0.2456, 0.3343], ["O", "2i", 0.0845, 0.6806, 0.2754], ["O", "2i", 0.2156, 0.647, 0.9809], ["O", "2i", 0.2344, 0.6214, 0.6544], ["O", "2i", 0.3207, 0.3733, 0.226], ["O", "2i", 0.3308, 0.296, 0.8258], ["O", "2i", 0.4323, 1.0024, 0.2229], ["O", "2i", 0.461, 0.2436, 0.5274]], "relaxed_in": "r²SCAN+U (U = 2.5 eV on Fe)", "starting_structure": "a guess, made by putting other elements into another crystal's structure, and relaxing or resizing it with learned potentials"}, "values": {"band_gap_eV": 4.21, "gap_type": "indirect, but nearly direct", "least_direct_gap_eV": 4.23, "sizes_of_the_largest_moments_within_atomic_spheres_μB": {"Fe": 4.1}}, "ground_state": {"method": "r²SCAN+U", "program": "dft", "energy_above_hull_meV_per_atom": 0, "band_gap_eV": 3.08, "magnetic_order": "antiferromagnetic"}, "run_times": {"this_property": ["HSE06 single point with band energies (44 atoms, 8 k-points, bands at 7 k-points, spin-polarised): 60 s on 32 vCPUs (Intel Xeon)."]}}